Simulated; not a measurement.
{"formula": "Sn3Sb", "space_group": "C222", "property": "Mössbauer parameters", "of": {"nucleus": "119Sn"}, "method": {"name": "r²SCAN+rVV10", "program": "dft", "known_error": "In our tests its isomer shifts missed 27 measured ones by 0.12 mm/s on average, and its splittings were typically a quarter off, and too large for tin(II)."}, "notes": ["The parameters are for atoms at rest. Velocities are for the γ ray of 23.87 keV. The splitting has the sign of eQVzz, for the excited level's tabulated quadrupole moment Q of −132 mb (Stone, IAEA, INDC(NDS)-0833, 2021). A site's number counts its element's sites in the structure's order.", "The isomer shift is against CaSnO₃ or SnO₂, from the density at the nucleus by a straight line that is fitted to the measured shifts of 27 sites. How well it ranks similar crystals hasn't been tested.", "Spin–orbit coupling is left out, which can move the gradients at and beside Sn and Sb. In our tests it moved some heavy elements' by next to nothing, and Bi's in Bi₂Se₃ by over half.", "Where the asymmetry is near 1, the signs and Vzz's axis say little."], "values": {"sites": {"Sn1": {"isomer_shift_mm_per_s": 2.47, "quadrupole_splitting_mm_per_s": -0.3, "Vzz_1e21_V_per_m2": 3.56, "asymmetry": 0.11, "Vzz_axis": "along a (towards a neighbouring Sn)"}, "Sn2": {"isomer_shift_mm_per_s": 2.57, "quadrupole_splitting_mm_per_s": 0.35, "Vzz_1e21_V_per_m2": -3.77, "asymmetry": 0.91, "Vzz_axis": "at 46° to its shortest bond (to Sn)"}}, "mean_isomer_shift_mm_per_s": 2.54}, "structure": {"cell": {"a": 3.163, "b": 8.358, "c": 8.338}, "sites": [["Sn", "2a", 0, 0, 0], ["Sn", "4k", 0.25, 0.25, 0.2466], ["Sb", "2c", 0.5, 0, 0.5]], "relaxed_in": "r²SCAN+rVV10", "starting_structure": "a calculated one from the Alexandria database"}, "ground_state": {"method": "r²SCAN+rVV10", "program": "dft", "energy_above_hull_meV_per_atom": 83, "magnetic_order": "none"}, "notes_on_the_results": {"notes": ["By Löwdin's projections, Sn1's valence shell holds 1.53 s and 2.47 p electrons, of which the p orbital along the axis of Vzz holds 0.80 electrons, and the two across it 0.83 each on average; Sn2's valence shell holds 1.58 s and 2.39 p electrons, of which the p orbital along the axis of Vzz holds 0.82 electrons, and the two across it 0.78 each on average. These counts move charge from anions to cations, so they compare only between sites with like neighbours, and to about 0.03 electron. In our tests an imbalance of under 0.2 electron followed the gradient poorly. In a few test crystals an s electron was worth about +3.6 mm/s of shift, and a p electron −0.4."]}, "run_times": {"this_property": ["r²SCAN+rVV10 single point with electric field gradients, 2 runs (4 atoms): 23 s (3,600 k-points) and 47 s (9,720 k-points) on 16 vCPUs (Intel Xeon).", "r²SCAN+rVV10 single point (4 atoms, 1,920 k-points): 34 s on 16 vCPUs (Intel Xeon).", "Together these used 28 vCPU-minutes."]}}